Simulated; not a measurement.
{"formula": "K2Ag4S3", "space_group": "C2/m", "property": "point defect", "of": {"defect": "Tb on Ag's site", "site": ["Ag", "4i", 0.4777, 0, 0.8677]}, "method": {"name": "HSE06 supercell at one k-point, with the atoms held where r²SCAN left them after a search in PBEsol, and corrected for its size, with the 4f electrons of Tb held in the core, as many as Tb³⁺ has", "program": "VASP 6.6.1, with our DFT code for the band gap and the permittivities, and pydefect 0.10.1 for the correction", "known_error": "This sort of defect wasn't checked systematically, but donors' levels deeper than 0.1 eV were 0.3 eV from measured ones on average, and anion vacancies' 0.5 eV; any level at which the 4f shell of Tb gains or loses an electron is missing, and so is any charge that needs one."}, "notes": ["Only the nearest neighbours are listed, so longer bonds may be left out.", "A shallow level's depth isn't the hybrid's own, since the model takes its mass and permittivity from the study in r²SCAN.", "The remaining notes are on the crystal's structure and ground state.", "r²SCAN puts Cu's and Ag's filled d levels too high, so such a compound's gap is typically 0.6 to 1.1 eV too narrow, and can close."], "caution": "Some of these results are doubtful; see the notes after them.", "structure": {"cell": {"a": 17.573, "b": 4.265, "c": 11.586, "beta": 108.25}, "sites": [["K", "4i", 0.1679, 0, 0.3404], ["K", "4i", 0.3134, 0, 0.1587], ["Ag", "4i", 0.092, 0, 0.0111], ["Ag", "4i", 0.0888, 0, 0.5848], ["Ag", "4i", 0.4777, 0, 0.8677], ["Ag", "4i", 0.4868, 0, 0.6223], ["S", "4i", 0.0332, 0, 0.7753], ["S", "4i", 0.3378, 0, 0.886], ["S", "4i", 0.354, 0, 0.4595]], "relaxed_in": "r²SCAN", "starting_structure": "a measured one from the Crystallography Open Database"}, "values": {"host_band_gap_eV": 0.88, "stable_charges": [2, 1, 0], "further_charges_may_be_stable": true, "transition_levels": [{"charges": "+2/+1", "above_valence_band_eV": 0.79, "below_conduction_band_eV": 0.09, "kind": "shallow donor"}, {"charges": "+1/0", "above_valence_band_eV": 0.86, "below_conduction_band_eV": 0.02, "kind": "shallow donor"}]}, "ground_state": {"method": "r²SCAN", "program": "our DFT code", "energy_above_hull_meV_per_atom": 0, "magnetic_order": "none"}, "notes_on_the_results": {"notes": ["Charges from +2 to 0 were calculated, in a supercell of 54 atoms whose images lie 10.9 Å apart. There, at one mean-value k-point, away from Γ, VASP relaxed twelve defect structures with PBEsol, and then, with r²SCAN, the best at each charge that the defect held. A relaxation stops, often at its first step in the second functional, once it is predicted to gain under 4 meV more in the first or 8 meV in the second, and that gain is counted. One that runs out of steps may have up to 50 meV left. The size correction (after Kumagai and Oba) uses a static permittivity of 8 to 22 by axis, from our DFT code's perturbation theory with r²SCAN. That functional gives this crystal a direct gap of only 0.38 eV, so the permittivity is a rough one, from a coarse k-mesh that avoids the points of high symmetry. Of two sites it is on the one that is lowest at a charge of +2, by 0.05 eV in PBEsol. Its other charges were started only there, and on another site its levels may differ. Of the four sites that Ag has, only three were calculated.", "VASP then ran HSE06 on two of the defect's structures and on the perfect cell, with the atoms held. Those are the states that were stable in r²SCAN or might become so, and the hybrid hasn't tested any other charge. The valence-band top is the perfect cell's highest level, moved by r²SCAN's step from its k-point to the true top, and the gap of 0.9 eV is HSE06's by our DFT code.", "As the Fermi level rises through the gap, the defect's charge goes from +2 to +1, then 0. (+2/+1) is shallow: no deeper state of its electron was found, and a hydrogen-like model with a calculated band mass of 0.32 free-electron masses binds it by roughly 0.088 eV. (+1/0) is shallow: no deeper state of its electron was found, and a hydrogen-like model with a calculated band mass of 0.32 free-electron masses binds it by roughly 0.022 eV. No negative state was found to be stable in the gap.", "Counting from the valence-band top, the study from r²SCAN's energies, in the same gap, has (+2/+1) shallow, about 0.088 eV from the conduction-band bottom by a hydrogen-like model; (+1/0) shallow, about 0.022 eV from the conduction-band bottom by a hydrogen-like model.", "At a charge of +2, it has 4 S at 2.61 to 2.74 Å and 4 Ag at 3.00 to 3.19 Å, where Ag had 3 S at 2.53 to 2.70 Å and 6 Ag at 2.90 to 3.04 Å (of which 2 Ag are now 3.47 Å away), and lies 0.4 Å off the site, and one S atom has moved 0.7 Å towards the defect's site.", "In HSE06 some of the charge is in a band at a charge of +1, so that state is left out.", "It didn't settle on every site, so a lower one may have been missed. The 4f electrons of Tb are held in the core, so any band edge, level or trapping that they would bring is left out. No run was made at a negative charge, since the search stops where PBEsol shows no level of the defect's own for more electrons, so such a state isn't ruled out.", "These further numbers aren't settled. A state at a charge of +1 isn't counted, since some of the charge is in a band. If it is counted, then by HSE06's own states, at +2 and +1, (+2/+1) lies 0.12 eV inside the conduction band. The energy of so spread an electron depends on the cell. At its one k-point, the perfect crystal's lowest empty level lies 0.42 eV above the conduction-band bottom, and the electron gains up to 0.11 eV by exchange with itself."]}, "run_times": {"this_property": ["Our DFT code, r²SCAN single point (18 atoms, 36 k-points): 22 s on 4 vCPUs (Intel Xeon).", "Our DFT code, HSE06 single point, 2 runs (18 atoms, 60 k-points): 3.1 to 3.4 min each on 32 vCPUs (Intel Xeon).", "Our DFT code, r²SCAN single point with band energies (18 atoms, 60 k-points, bands at 4 k-points): 51 s on 4 vCPUs (Intel Xeon).", "Our DFT code, r²SCAN DFPT permittivity and Born charges with their ground state (18 atoms, 25 k-points): 9.2 min on 16 vCPUs (Intel Xeon).", "Our DFT code, r²SCAN DFPT Γ-point phonons with their ground state (18 atoms, 25 k-points): 14 min on 16 vCPUs (AMD EPYC).", "pydefect, finite-size charge corrections, 10 runs: 2 to 3 s each on 4 vCPUs, summing to 23 s.", "Its runs, timed or not, include those on the perfect crystal, and the semilocal search for the defect's structures."]}}